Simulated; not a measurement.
{"formula": "Hf2CuGa", "space_group": "Amm2", "property": "orbital make-up of the electronic states", "method": {"name": "r²SCAN, with Löwdin's projections of the states", "program": "our DFT code", "known_error": "In our tests on 61 crystals, our DFT code and VASP agreed within 0.05 eV on a centre and 1 point on a share nine times in ten, but another choice of orbitals often changes a share by 10 to 60% of itself, and typically moves a centre by 0.1 eV, or by 0.3 for an early metal's d and 0.7 for a metal's p."}, "notes": ["Our DFT code projects the states on free atoms' orbitals, made orthogonal by Löwdin's method, and our own script averages over energy, so counts and shares are approximate.", "A shell's centre is the mean energy of the middle 80% of its filled states, over all its element's atoms, and its marks are the means around their 10% and 90% points. Its count includes its share of the bonds, so a formally empty shell has one too.", "Energies are from the Fermi level, and states are counted down to −12 eV, or −17 for Hf 5d, Ga 4s and Ga 4p. A shell may have gaps between its marks, so its centre is a mean and needn't be a level. Weight in a distant band can pull a mark far out, and the centre too.", "Densities of states are of both spins, and are converged to about 5%, except beside narrow peaks and in dips. Those at the Fermi level are averaged over about 0.1 eV, so beside a steep edge they take in its tail.", "The rest of the states lies in shells that aren't named, such as most elements' outer s, or in no orbital, as between the atoms. Most metals' empty p shells aren't projected on, so their neighbours' counts and shares take in part of that weight.", "These states are calculated without spin–orbit coupling, which would split Hf 5d."], "structure": {"cell": {"a": 4.012, "b": 3.376, "c": 10.44}, "sites": [["Hf", "2a", 0, 0, 0], ["Hf", "2b", 0.5, 0, 0.3142], ["Cu", "2a", 0, 0, 0.7294], ["Ga", "2b", 0.5, 0, 0.5879]], "relaxed_in": "r²SCAN", "starting_structure": "a calculated one from the Alexandria database"}, "values": {"filled_shells": {"Hf 5d": {"electrons_per_atom": 3.0, "centre_eV": -1.87, "lower_mark_eV": -5.2, "upper_mark_eV": -0.2}, "Cu 3d": {"electrons_per_atom": 9.6, "centre_eV": -3.58, "lower_mark_eV": -4.1, "upper_mark_eV": -2.7}, "Ga 4s": {"electrons_per_atom": 1.1, "centre_eV": -6.97, "lower_mark_eV": -8.8, "upper_mark_eV": -2.9}, "Ga 4p": {"electrons_per_atom": 2.6, "centre_eV": -2.7, "lower_mark_eV": -5.8, "upper_mark_eV": -0.6}}, "states_at_the_fermi_level_per_eV_per_atom": 0.76, "mean_states_per_eV_per_atom_in_ranges_from_the_fermi_level": {"−1.5 to 0 eV": 0.79, "−0.3 to 0 eV": 0.87, "0 to 0.3 eV": 0.74, "0 to 1.5 eV": 0.58}, "shares_at_the_fermi_level_percent": {"Hf 5d": 73, "Ga 4p": 9, "Cu 3d": 6, "Ga 4s": 1, "the rest": 11}, "states_at_the_fermi_level_per_eV_per_atom_of_its_element": {"Hf 5d": 1.12, "Cu 3d": 0.19, "Ga 4s": 0.021, "Ga 4p": 0.27}}, "ground_state": {"method": "r²SCAN", "program": "our DFT code", "energy_above_hull_meV_per_atom": 50, "magnetic_order": "none"}, "notes_on_the_results": {"notes": ["Within 1.5 eV of the Fermi level the density of states, per eV and atom and averaged over about 0.1 eV, is highest (1.03) at −0.30 eV. It stays above half of that from −2.68 to +1.13 eV, which reaches beyond those 1.5 eV. Within 1.5 eV of the Fermi level it is lowest (0.32) at the upper end of that range."]}, "run_times": {"this_property": ["Our DFT code, r²SCAN single point with density of states (4 atoms, 1,089 k-points, 6,400-point k-mesh for the density of states): 24 s on 16 vCPUs (AMD EPYC)."]}}